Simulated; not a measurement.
{"formula": "FeNi14Rh", "space_group": "Amm2", "property": "Bader charges", "method": {"name": "r²SCAN, with Bader's analysis of the density", "program": "our DFT code", "known_error": "In our tests on over 100 crystals, our DFT code's and VASP's mean charges of an element differed by 0.01 e in the median, and by about 0.3 e at most, in perchlorates, where our DFT code's match a calculation with all the electrons."}, "notes": ["Sites are numbered by element in the order of the structure's list, and are given only where an element's atoms differ by 0.05 e or more.", "A Bader charge is not an oxidation state: in a salt it's usually smaller, and in an alloy it also counts how the atoms share the space.", "Our own script averages the atoms' charges, and gives any maximum of the density on a bond between two like atoms of a non-metal or metalloid to those atoms.", "Electrons between the atoms, as in an electride, count as an atom's unless the density has a maximum there.", "The remaining notes are on the crystal's structure and ground state.", "r²SCAN puts the magnetic metals Cr, Fe and Co too low in energy beside many of their compounds, so one that has been made can seem unstable, most of all where that element is among its competing phases.", "r²SCAN can give a metal moments that are too large, or that the real one lacks, and can choose the wrong order."], "caution": "The crystal's structure or ground state is in some doubt; see the notes after the results.", "structure": {"cell": {"a": 8.129, "b": 4.973, "c": 8.625}, "sites": [["Fe", "2a", 0, 0, 0], ["Ni", "2b", 0.5, 0, 0.1677], ["Ni", "2b", 0.5, 0, 0.6674], ["Ni", "4c", 0.2504, 0, 0.835], ["Ni", "4c", 0.2535, 0, 0.3329], ["Ni", "4d", 0, 0.249, 0.2488], ["Ni", "4e", 0.5, 0.2504, 0.9165], ["Ni", "8f", 0.2541, 0.247, 0.0847], ["Rh", "2a", 0, 0, 0.4986]], "relaxed_in": "r²SCAN", "starting_structure": "a calculated one from the Alexandria database"}, "values": {"mean_charges_e": {"Fe": 0.56, "Ni": -0.01, "Rh": -0.44}, "charges_of_unlike_sites_e": {"Ni1": -0.04, "Ni2": 0.01, "Ni3": -0.01, "Ni4": 0.05, "Ni5": -0.04, "Ni6": -0.02, "Ni7": -0.01}, "mean_basin_volumes_Å3": {"Fe": 9.8, "Ni": 10.7, "Rh": 14.3}}, "ground_state": {"method": "r²SCAN", "program": "our DFT code", "energy_above_hull_meV_per_atom": 32, "magnetic_order": "ferromagnetic"}, "notes_on_the_results": {"notes": ["The remaining notes are on the crystal's structure and ground state.", "The ground state leaves out spin–orbit coupling, which is strong on Rh, and can change or remove the moments, and with them the order and any gap."]}, "run_times": {"this_property": ["Our DFT code, r²SCAN single point with Bader charges (16 atoms, 1,296 k-points, spin-polarised): 7.5 min on 16 vCPUs (Intel Xeon)."]}}